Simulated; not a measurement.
{"formula": "MnTaNbO6", "space_group": "P2_12_12", "property": "orbital make-up of the electronic states", "method": {"name": "r²SCAN+U (U = 1.7 eV on Mn), with Löwdin's projections of the states", "program": "our DFT code", "known_error": "In our tests on eleven compounds of Cr to Ni, VASP's U, which acts on other orbitals than our DFT code's, gave the d states 1 to 9 points more of the valence edge, in one made the lowest empty state another band's, and moved the d states' centre up by up to 0.4 eV and the anion's p down by up to 0.6 in the five where those were compared, while another choice of orbitals often changes a share by 10 to 60% of itself."}, "notes": ["Our DFT code projects the states on free atoms' orbitals, made orthogonal by Löwdin's method, and our own script averages over energy, so counts and shares are approximate.", "A shell's centre is the mean energy of the middle 80% of its filled states, over all its element's atoms, and its marks are the means around their 10% and 90% points. Its count includes its share of the bonds, so a formally empty shell has one too.", "What a shell has below the lowest energy that is counted, as in the 2s bands of N, O and F, is left out, so its count can be short.", "Energies are from the valence-band top, and states are counted down to −12 eV. A shell may have gaps between its marks, so its centre is a mean and needn't be a level. Weight in a distant band can pull a mark far out, and the centre too.", "The U lowers the filled states of the shell that it acts on and raises the empty ones, so these figures depend on its size.", "The shares of the highest filled and the lowest empty state are means over any states that are degenerate with them. Those within 0.3 eV can differ, since a flatter band nearby can outweigh that state.", "The rest of the states lies in shells that aren't named, such as most elements' outer s, or in no orbital, as between the atoms. Most metals' empty p shells aren't projected on, so their neighbours' counts and shares take in part of that weight.", "These states are calculated without spin–orbit coupling, which would split Ta 5d.", "The remaining notes are on the crystal's structure and ground state.", "In our tests on oxides of divalent Mn or Ni, the gap in r²SCAN with a U was mostly too narrow, by up to 1.8 eV.", "r²SCAN+U can choose the wrong magnetic order, or give one to a crystal that really has none."], "structure": {"cell": {"a": 5.086, "b": 14.456, "c": 5.786}, "sites": [["Mn", "2a", 0, 0, 0.069], ["Mn", "2b", 0, 0.5, 0.5806], ["Ta", "4c", 0.0115, 0.3368, 0.0742], ["Nb", "4c", 0.0118, 0.1612, 0.5677], ["O", "4c", 0.1548, 0.4178, 0.8695], ["O", "4c", 0.1542, 0.0815, 0.3647], ["O", "4c", 0.1587, 0.7436, 0.3774], ["O", "4c", 0.1647, 0.7549, 0.8788], ["O", "4c", 0.1903, 0.4008, 0.351], ["O", "4c", 0.19, 0.0991, 0.8469]], "relaxed_in": "r²SCAN+U (U = 1.7 eV on Mn)", "starting_structure": "a calculated one from the Materials Project"}, "values": {"filled_shells": {"Mn 3d": {"electrons_per_atom": 5.1, "centre_eV": -2.12, "lower_mark_eV": -4.8, "upper_mark_eV": -0.2}, "Ta 5d": {"electrons_per_atom": 2.3, "centre_eV": -4.83, "lower_mark_eV": -6.2, "upper_mark_eV": -2.4}, "Nb 4d": {"electrons_per_atom": 2.5, "centre_eV": -4.86, "lower_mark_eV": -6.3, "upper_mark_eV": -2.4}, "O 2p": {"electrons_per_atom": 4.9, "centre_eV": -3.67, "lower_mark_eV": -5.9, "upper_mark_eV": -1.8}}, "shares_within_0.3_eV_of_the_valence_band_top_percent": {"Mn 3d": 54, "O 2p": 34, "Nb 4d": 4, "Ta 5d": 3, "the rest": 4}, "shares_within_0.3_eV_of_the_conduction_band_bottom_percent": {"Nb 4d": 70, "O 2p": 18, "Ta 5d": 5, "Mn 3d": 2, "the rest": 5}, "shares_of_the_highest_filled_state_percent": {"Mn 3d": 52, "O 2p": 38, "Ta 5d": 3, "Nb 4d": 2, "the rest": 4}, "shares_of_the_lowest_empty_state_percent": {"Nb 4d": 68, "O 2p": 16, "Ta 5d": 7, "Mn 3d": 2, "the rest": 6}}, "ground_state": {"method": "r²SCAN+U", "program": "our DFT code", "energy_above_hull_meV_per_atom": 0, "magnetic_order": "ferrimagnetic"}, "notes_on_the_results": {"notes": ["The remaining notes are on the crystal's structure and ground state.", "Its opposed Mn moments are equal, as in an antiferromagnet, and it counts as ferrimagnetic only because no symmetry relates their sites."]}, "run_times": {"this_property": ["Our DFT code, r²SCAN+U single point with density of states (36 atoms, 75 k-points, 440-point k-mesh for the density of states, spin-polarised): 6.1 min on 16 vCPUs (AMD EPYC)."]}}